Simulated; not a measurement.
{"series": "A molecule breaks one of a surface atom's bonds (the etchant: HF; the surface: β-Si₃N₄(0001) with 6.0 F and 6.0 NH per nm²; the site: 1; the bond: to *N (a back bond); the atom's end groups: F; the atom's bonds to the solid: 3)", "what_changes": "the proton's relay", "about": "These values are gathered from the members' own records, and the series may have further members that aren't given here. A pair of members is compared in the methods that have both. The methods disagree on it if two put it in opposite orders, each by more than any stated margin, and it's otherwise too close to tell if one is within that margin. Signs are counted likewise. A percentage is null where the mean size is within the margin. Agreement between methods doesn't show that they're right.", "quantities": [{"quantity": "the barrier from the lowest earlier minimum on the surface to the saddle, in eV", "methods_and_checks": ["Plane-wave PAW DFT on slabs in VASP 6.6.1, with no zero-point terms. A learned potential proposed the structures, r²SCAN+rVV10 converged them, and any other method is a single point on those. Where 17 saddles from the same search were set against experiments, mostly for small molecules on silicon and metals, r²SCAN+rVV10's energy from the gas was off by 0.38 eV on average (70% of their mean size), and too low in 16. Against seven measured activation energies of eliminations from silanes, halodisilanes and germanes in the gas, r²SCAN+rVV10 with zero-point terms was off by 0.18 eV on average (8%), and missed our mark on the changes between like reactions (0.28 eV off, or about 100% of their mean size). On those molecules ωB97M-V (7%) and CCSD(T) (5%) met our marks. The highest step of one atom's removal didn't predict the measured activation energies of eight whole etches of Si and SiO₂, and missed our mark. Three of those, all by halogens or their atoms, had a stage for which no path to a stable product was found, and the other five were off by 0.8 eV on average (about 80%). These checks, and any counts of repeated searches, are from calculations in our DFT code, another code. The quickest 26 of 28 steps that were searched afresh in both codes had the same sort of outcome, though in one a search found only a part of the path. Their r²SCAN+rVV10 barriers and other energies differed by a mean 0.018 eV (under 2%), and by at most 0.05 eV but for two reaction energies (0.13 and 0.28 eV), whose searches probably found different products. The other 2 weren't compared. RPBE has no dispersion term, so can put a state that dispersion binds, as it does a large adsorbed molecule, far too high. The methods' agreement is therefore also counted without it. A value “on a cluster” is a hybrid's on the slab, corrected to the named method on a cluster that is cut from it, and so isn't independent of that hybrid's."], "members": [{"member": "HF", "note": "Its own record lists a doubt. Its saddle is very loose, or another motion's.", "r²SCAN+rVV10": 0.88, "CCSD(T) on a cluster": 1.09, "HSE06-D3(BJ)": 1.0, "rev-vdW-DF2": 0.86, "RPBE": 1.12, "ωB97M-V on a cluster": 0.99}, {"member": "H₂O", "note": "Its own record lists a doubt.", "r²SCAN+rVV10": 1.23, "CCSD(T) on a cluster": 1.48, "HSE06-D3(BJ)": 1.38, "rev-vdW-DF2": 1.18, "RPBE": 1.49, "ωB97M-V on a cluster": 1.4}, {"member": "NH₃", "note": "Its own record lists a doubt.", "r²SCAN+rVV10": 1.22, "CCSD(T) on a cluster": 1.28, "HSE06-D3(BJ)": 1.31, "rev-vdW-DF2": 1.18, "RPBE": 1.39, "ωB97M-V on a cluster": 1.22}, {"member": "none", "note": "Its own record lists a doubt.", "r²SCAN+rVV10": 1.24, "HSE06-D3(BJ)": 1.35, "rev-vdW-DF2": 1.19, "RPBE": 1.37}], "agreement": {"margin": 0.03, "all methods but CCSD(T) on a cluster and RPBE and ωB97M-V on a cluster": {"on_each_member's_sign": {"agree": 4, "disagree": 0}, "on_each_pair's_order": {"agree": 3, "disagree": 0, "too_close_to_tell": 3}}, "all methods": {"on_each_member's_sign": {"agree": 4, "disagree": 0}, "on_each_pair's_order": {"agree": 3, "disagree": 0, "too_close_to_tell": 3}}, "HSE06-D3(BJ) against r²SCAN+rVV10": {"on_each_member's_sign": {"agree": 4, "disagree": 0}, "on_each_pair's_order": {"agree": 3, "disagree": 0, "too_close_to_tell": 3}, "mean_difference": 0.118, "mean_absolute_difference_as_percent_of_the_mean_size": 10.3, "mean_absolute_difference_in_changes_between_members_as_percent_of_their_mean_size": 17.4}, "rev-vdW-DF2 against r²SCAN+rVV10": {"on_each_member's_sign": {"agree": 4, "disagree": 0}, "on_each_pair's_order": {"agree": 3, "disagree": 0, "too_close_to_tell": 3}, "mean_difference": -0.04, "mean_absolute_difference_as_percent_of_the_mean_size": 3.5, "mean_absolute_difference_in_changes_between_members_as_percent_of_their_mean_size": 9.2}, "RPBE against r²SCAN+rVV10": {"on_each_member's_sign": {"agree": 4, "disagree": 0}, "on_each_pair's_order": {"agree": 3, "disagree": 0, "too_close_to_tell": 3}, "mean_difference": 0.2, "mean_absolute_difference_as_percent_of_the_mean_size": 17.5, "mean_absolute_difference_in_changes_between_members_as_percent_of_their_mean_size": 42.2}, "CCSD(T) on a cluster against r²SCAN+rVV10": {"on_each_member's_sign": {"agree": 3, "disagree": 0}, "on_each_pair's_order": {"agree": 2, "disagree": 0, "too_close_to_tell": 1}, "mean_difference": 0.173, "mean_absolute_difference_as_percent_of_the_mean_size": 15.6, "mean_absolute_difference_in_changes_between_members_as_percent_of_their_mean_size": 54.3}, "ωB97M-V on a cluster against r²SCAN+rVV10": {"on_each_member's_sign": {"agree": 3, "disagree": 0}, "on_each_pair's_order": {"agree": 2, "disagree": 0, "too_close_to_tell": 1}, "mean_difference": 0.0933, "mean_absolute_difference_as_percent_of_the_mean_size": 8.4, "mean_absolute_difference_in_changes_between_members_as_percent_of_their_mean_size": 48.6}}}, {"quantity": "the largest rise on the whole way from the reactants to the products, any desorption included, in eV", "methods_and_checks": ["Plane-wave PAW DFT on slabs in VASP 6.6.1, with no zero-point terms. A learned potential proposed the structures, r²SCAN+rVV10 converged them, and any other method is a single point on those. Where 17 saddles from the same search were set against experiments, mostly for small molecules on silicon and metals, r²SCAN+rVV10's energy from the gas was off by 0.38 eV on average (70% of their mean size), and too low in 16. Against seven measured activation energies of eliminations from silanes, halodisilanes and germanes in the gas, r²SCAN+rVV10 with zero-point terms was off by 0.18 eV on average (8%), and missed our mark on the changes between like reactions (0.28 eV off, or about 100% of their mean size). On those molecules ωB97M-V (7%) and CCSD(T) (5%) met our marks. The highest step of one atom's removal didn't predict the measured activation energies of eight whole etches of Si and SiO₂, and missed our mark. Three of those, all by halogens or their atoms, had a stage for which no path to a stable product was found, and the other five were off by 0.8 eV on average (about 80%). These checks, and any counts of repeated searches, are from calculations in our DFT code, another code. The quickest 26 of 28 steps that were searched afresh in both codes had the same sort of outcome, though in one a search found only a part of the path. Their r²SCAN+rVV10 barriers and other energies differed by a mean 0.018 eV (under 2%), and by at most 0.05 eV but for two reaction energies (0.13 and 0.28 eV), whose searches probably found different products. The other 2 weren't compared. RPBE has no dispersion term, so can put a state that dispersion binds, as it does a large adsorbed molecule, far too high. The methods' agreement is therefore also counted without it. A value “on a cluster” is a hybrid's on the slab, corrected to the named method on a cluster that is cut from it, and so isn't independent of that hybrid's."], "members": [{"member": "HF", "note": "Its own record lists a doubt. Its saddle is very loose, or another motion's.", "r²SCAN+rVV10": 0.88, "CCSD(T) on a cluster": 1.09, "HSE06-D3(BJ)": 1.0, "rev-vdW-DF2": 0.89, "RPBE": 1.12, "ωB97M-V on a cluster": 0.99}, {"member": "H₂O", "note": "Its own record lists a doubt.", "r²SCAN+rVV10": 1.23, "CCSD(T) on a cluster": 1.48, "HSE06-D3(BJ)": 1.38, "rev-vdW-DF2": 1.18, "RPBE": 1.49, "ωB97M-V on a cluster": 1.4}, {"member": "NH₃", "note": "Its own record lists a doubt. It includes the relay's own desorption. In r²SCAN+rVV10 its surface after the step lies 0.35 eV above the lowest product found, so a better way to the gas may need up to that much less.", "r²SCAN+rVV10": 1.28, "CCSD(T) on a cluster": 1.28, "HSE06-D3(BJ)": 1.33, "rev-vdW-DF2": 1.39, "RPBE": 1.39, "ωB97M-V on a cluster": 1.22}, {"member": "none", "note": "Its own record lists a doubt.", "r²SCAN+rVV10": 1.24, "HSE06-D3(BJ)": 1.35, "rev-vdW-DF2": 1.19, "RPBE": 1.37}], "agreement": {"margin": 0.03, "all methods but CCSD(T) on a cluster and RPBE and ωB97M-V on a cluster": {"on_each_member's_sign": {"agree": 4, "disagree": 0}, "on_each_pair's_order": {"agree": 3, "disagree": 1, "too_close_to_tell": 2}}, "all methods": {"on_each_member's_sign": {"agree": 4, "disagree": 0}, "on_each_pair's_order": {"agree": 3, "disagree": 1, "too_close_to_tell": 2}}, "HSE06-D3(BJ) against r²SCAN+rVV10": {"on_each_member's_sign": {"agree": 4, "disagree": 0}, "on_each_pair's_order": {"agree": 3, "disagree": 1, "too_close_to_tell": 2}, "mean_difference": 0.108, "mean_absolute_difference_as_percent_of_the_mean_size": 9.3, "mean_absolute_difference_in_changes_between_members_as_percent_of_their_mean_size": 25.6}, "rev-vdW-DF2 against r²SCAN+rVV10": {"on_each_member's_sign": {"agree": 4, "disagree": 0}, "on_each_pair's_order": {"agree": 5, "disagree": 0, "too_close_to_tell": 1}, "mean_difference": 0.005, "mean_absolute_difference_as_percent_of_the_mean_size": 4.8, "mean_absolute_difference_in_changes_between_members_as_percent_of_their_mean_size": 44.6}, "RPBE against r²SCAN+rVV10": {"on_each_member's_sign": {"agree": 4, "disagree": 0}, "on_each_pair's_order": {"agree": 3, "disagree": 1, "too_close_to_tell": 2}, "mean_difference": 0.185, "mean_absolute_difference_as_percent_of_the_mean_size": 16.0, "mean_absolute_difference_in_changes_between_members_as_percent_of_their_mean_size": 46.3}, "CCSD(T) on a cluster against r²SCAN+rVV10": {"on_each_member's_sign": {"agree": 3, "disagree": 0}, "on_each_pair's_order": {"agree": 2, "disagree": 1}, "mean_difference": 0.153, "mean_absolute_difference_as_percent_of_the_mean_size": 13.6, "mean_absolute_difference_in_changes_between_members_as_percent_of_their_mean_size": 62.5}, "ωB97M-V on a cluster against r²SCAN+rVV10": {"on_each_member's_sign": {"agree": 3, "disagree": 0}, "on_each_pair's_order": {"agree": 2, "disagree": 1}, "mean_difference": 0.0733, "mean_absolute_difference_as_percent_of_the_mean_size": 10.0, "mean_absolute_difference_in_changes_between_members_as_percent_of_their_mean_size": 57.5}}}, {"quantity": "the saddle's energy from the gas, in eV", "methods_and_checks": ["Plane-wave PAW DFT on slabs in VASP 6.6.1, with no zero-point terms. A learned potential proposed the structures, r²SCAN+rVV10 converged them, and any other method is a single point on those. Where 17 saddles from the same search were set against experiments, mostly for small molecules on silicon and metals, r²SCAN+rVV10's energy from the gas was off by 0.38 eV on average (70% of their mean size), and too low in 16. Against seven measured activation energies of eliminations from silanes, halodisilanes and germanes in the gas, r²SCAN+rVV10 with zero-point terms was off by 0.18 eV on average (8%), and missed our mark on the changes between like reactions (0.28 eV off, or about 100% of their mean size). On those molecules ωB97M-V (7%) and CCSD(T) (5%) met our marks. The highest step of one atom's removal didn't predict the measured activation energies of eight whole etches of Si and SiO₂, and missed our mark. Three of those, all by halogens or their atoms, had a stage for which no path to a stable product was found, and the other five were off by 0.8 eV on average (about 80%). These checks, and any counts of repeated searches, are from calculations in our DFT code, another code. The quickest 26 of 28 steps that were searched afresh in both codes had the same sort of outcome, though in one a search found only a part of the path. Their r²SCAN+rVV10 barriers and other energies differed by a mean 0.018 eV (under 2%), and by at most 0.05 eV but for two reaction energies (0.13 and 0.28 eV), whose searches probably found different products. The other 2 weren't compared. RPBE has no dispersion term, so can put a state that dispersion binds, as it does a large adsorbed molecule, far too high. The methods' agreement is therefore also counted without it. A value “on a cluster” is a hybrid's on the slab, corrected to the named method on a cluster that is cut from it, and so isn't independent of that hybrid's."], "members": [{"member": "HF", "note": "Its own record lists a doubt. Its saddle is very loose, or another motion's.", "r²SCAN+rVV10": 0.1, "CCSD(T) on a cluster": 0.55, "HSE06-D3(BJ)": 0.38, "rev-vdW-DF2": 0.2, "RPBE": 0.94, "ωB97M-V on a cluster": 0.38}, {"member": "H₂O", "note": "Its own record lists a doubt.", "r²SCAN+rVV10": 0.17, "CCSD(T) on a cluster": 0.66, "HSE06-D3(BJ)": 0.48, "rev-vdW-DF2": 0.26, "RPBE": 1.16, "ωB97M-V on a cluster": 0.53}, {"member": "NH₃", "note": "Its own record lists a doubt.", "r²SCAN+rVV10": -0.05, "CCSD(T) on a cluster": 0.29, "HSE06-D3(BJ)": 0.18, "rev-vdW-DF2": 0.02, "RPBE": 0.84, "ωB97M-V on a cluster": 0.17}, {"member": "none", "note": "Its own record lists a doubt.", "r²SCAN+rVV10": 0.84, "CCSD(T) on a cluster": 1.16, "HSE06-D3(BJ)": 1.03, "rev-vdW-DF2": 0.87, "RPBE": 1.35, "ωB97M-V on a cluster": 1.04}], "agreement": {"margin": 0.03, "all methods but CCSD(T) on a cluster and RPBE and ωB97M-V on a cluster": {"on_each_member's_sign": {"agree": 3, "disagree": 1}, "on_each_pair's_order": {"agree": 6, "disagree": 0}}, "all methods": {"on_each_member's_sign": {"agree": 3, "disagree": 1}, "on_each_pair's_order": {"agree": 6, "disagree": 0}}, "HSE06-D3(BJ) against r²SCAN+rVV10": {"on_each_member's_sign": {"agree": 3, "disagree": 1}, "on_each_pair's_order": {"agree": 6, "disagree": 0}, "mean_difference": 0.253, "mean_absolute_difference_as_percent_of_the_mean_size": 87.1, "mean_absolute_difference_in_changes_between_members_as_percent_of_their_mean_size": 15.0}, "rev-vdW-DF2 against r²SCAN+rVV10": {"on_each_member's_sign": {"agree": 3, "disagree": 0, "too_close_to_tell": 1}, "on_each_pair's_order": {"agree": 6, "disagree": 0}, "mean_difference": 0.0725, "mean_absolute_difference_as_percent_of_the_mean_size": 25.0, "mean_absolute_difference_in_changes_between_members_as_percent_of_their_mean_size": 8.4}, "CCSD(T) on a cluster against r²SCAN+rVV10": {"on_each_member's_sign": {"agree": 3, "disagree": 1}, "on_each_pair's_order": {"agree": 6, "disagree": 0}, "mean_difference": 0.4, "mean_absolute_difference_as_percent_of_the_mean_size": 137.9, "mean_absolute_difference_in_changes_between_members_as_percent_of_their_mean_size": 22.6}, "RPBE against r²SCAN+rVV10": {"on_each_member's_sign": {"agree": 3, "disagree": 1}, "on_each_pair's_order": {"agree": 6, "disagree": 0}, "mean_difference": 0.807, "mean_absolute_difference_as_percent_of_the_mean_size": 278.4, "mean_absolute_difference_in_changes_between_members_as_percent_of_their_mean_size": 54.4}, "ωB97M-V on a cluster against r²SCAN+rVV10": {"on_each_member's_sign": {"agree": 3, "disagree": 1}, "on_each_pair's_order": {"agree": 6, "disagree": 0}, "mean_difference": 0.265, "mean_absolute_difference_as_percent_of_the_mean_size": 91.4, "mean_absolute_difference_in_changes_between_members_as_percent_of_their_mean_size": 19.7}}}, {"quantity": "the adsorption energy, in eV", "methods_and_checks": ["Plane-wave PAW DFT on slabs in VASP 6.6.1, with no zero-point terms. A learned potential proposed the structures, r²SCAN+rVV10 converged them, and any other method is a single point on those. Where 17 saddles from the same search were set against experiments, mostly for small molecules on silicon and metals, r²SCAN+rVV10's energy from the gas was off by 0.38 eV on average (70% of their mean size), and too low in 16. Against seven measured activation energies of eliminations from silanes, halodisilanes and germanes in the gas, r²SCAN+rVV10 with zero-point terms was off by 0.18 eV on average (8%), and missed our mark on the changes between like reactions (0.28 eV off, or about 100% of their mean size). On those molecules ωB97M-V (7%) and CCSD(T) (5%) met our marks. The highest step of one atom's removal didn't predict the measured activation energies of eight whole etches of Si and SiO₂, and missed our mark. Three of those, all by halogens or their atoms, had a stage for which no path to a stable product was found, and the other five were off by 0.8 eV on average (about 80%). These checks, and any counts of repeated searches, are from calculations in our DFT code, another code. The quickest 26 of 28 steps that were searched afresh in both codes had the same sort of outcome, though in one a search found only a part of the path. Their r²SCAN+rVV10 barriers and other energies differed by a mean 0.018 eV (under 2%), and by at most 0.05 eV but for two reaction energies (0.13 and 0.28 eV), whose searches probably found different products. The other 2 weren't compared. RPBE has no dispersion term, so can put a state that dispersion binds, as it does a large adsorbed molecule, far too high. The methods' agreement is therefore also counted without it. A value “on a cluster” is a hybrid's on the slab, corrected to the named method on a cluster that is cut from it, and so isn't independent of that hybrid's."], "members": [{"member": "HF", "note": "Its own record lists a doubt.", "r²SCAN+rVV10": -0.79, "CCSD(T) on a cluster": -0.54, "HSE06-D3(BJ)": -0.63, "rev-vdW-DF2": -0.66, "RPBE": -0.18, "ωB97M-V on a cluster": -0.61}, {"member": "H₂O", "note": "Its own record lists a doubt.", "r²SCAN+rVV10": -1.06, "CCSD(T) on a cluster": -0.82, "HSE06-D3(BJ)": -0.9, "rev-vdW-DF2": -0.91, "RPBE": -0.33, "ωB97M-V on a cluster": -0.88}, {"member": "NH₃", "note": "Its own record lists a doubt.", "r²SCAN+rVV10": -1.27, "CCSD(T) on a cluster": -0.99, "HSE06-D3(BJ)": -1.13, "rev-vdW-DF2": -1.16, "RPBE": -0.55, "ωB97M-V on a cluster": -1.05}, {"member": "none", "note": "Its own record lists a doubt.", "r²SCAN+rVV10": -0.39, "HSE06-D3(BJ)": -0.32, "rev-vdW-DF2": -0.32, "RPBE": -0.02}], "agreement": {"margin": 0.03, "all methods but CCSD(T) on a cluster and RPBE and ωB97M-V on a cluster": {"on_each_member's_sign": {"agree": 4, "disagree": 0}, "on_each_pair's_order": {"agree": 6, "disagree": 0}}, "all methods": {"on_each_member's_sign": {"agree": 3, "disagree": 0, "too_close_to_tell": 1}, "on_each_pair's_order": {"agree": 6, "disagree": 0}}, "HSE06-D3(BJ) against r²SCAN+rVV10": {"on_each_member's_sign": {"agree": 4, "disagree": 0}, "on_each_pair's_order": {"agree": 6, "disagree": 0}, "mean_difference": 0.133, "mean_absolute_difference_as_percent_of_the_mean_size": 15.1, "mean_absolute_difference_in_changes_between_members_as_percent_of_their_mean_size": 10.0}, "rev-vdW-DF2 against r²SCAN+rVV10": {"on_each_member's_sign": {"agree": 4, "disagree": 0}, "on_each_pair's_order": {"agree": 6, "disagree": 0}, "mean_difference": 0.115, "mean_absolute_difference_as_percent_of_the_mean_size": 13.1, "mean_absolute_difference_in_changes_between_members_as_percent_of_their_mean_size": 8.9}, "RPBE against r²SCAN+rVV10": {"on_each_member's_sign": {"agree": 3, "disagree": 0, "too_close_to_tell": 1}, "on_each_pair's_order": {"agree": 6, "disagree": 0}, "mean_difference": 0.608, "mean_absolute_difference_as_percent_of_the_mean_size": 69.2, "mean_absolute_difference_in_changes_between_members_as_percent_of_their_mean_size": 40.9}, "CCSD(T) on a cluster against r²SCAN+rVV10": {"on_each_member's_sign": {"agree": 3, "disagree": 0}, "on_each_pair's_order": {"agree": 3, "disagree": 0}, "mean_difference": 0.257, "mean_absolute_difference_as_percent_of_the_mean_size": 24.7, "mean_absolute_difference_in_changes_between_members_as_percent_of_their_mean_size": 8.3}, "ωB97M-V on a cluster against r²SCAN+rVV10": {"on_each_member's_sign": {"agree": 3, "disagree": 0}, "on_each_pair's_order": {"agree": 3, "disagree": 0}, "mean_difference": 0.193, "mean_absolute_difference_as_percent_of_the_mean_size": 18.6, "mean_absolute_difference_in_changes_between_members_as_percent_of_their_mean_size": 8.3}}}, {"quantity": "the reaction energy, in eV", "methods_and_checks": ["Plane-wave PAW DFT on slabs in VASP 6.6.1, with no zero-point terms. A learned potential proposed the structures, r²SCAN+rVV10 converged them, and any other method is a single point on those. Where 17 saddles from the same search were set against experiments, mostly for small molecules on silicon and metals, r²SCAN+rVV10's energy from the gas was off by 0.38 eV on average (70% of their mean size), and too low in 16. Against seven measured activation energies of eliminations from silanes, halodisilanes and germanes in the gas, r²SCAN+rVV10 with zero-point terms was off by 0.18 eV on average (8%), and missed our mark on the changes between like reactions (0.28 eV off, or about 100% of their mean size). On those molecules ωB97M-V (7%) and CCSD(T) (5%) met our marks. The highest step of one atom's removal didn't predict the measured activation energies of eight whole etches of Si and SiO₂, and missed our mark. Three of those, all by halogens or their atoms, had a stage for which no path to a stable product was found, and the other five were off by 0.8 eV on average (about 80%). These checks, and any counts of repeated searches, are from calculations in our DFT code, another code. The quickest 26 of 28 steps that were searched afresh in both codes had the same sort of outcome, though in one a search found only a part of the path. Their r²SCAN+rVV10 barriers and other energies differed by a mean 0.018 eV (under 2%), and by at most 0.05 eV but for two reaction energies (0.13 and 0.28 eV), whose searches probably found different products. The other 2 weren't compared. RPBE has no dispersion term, so can put a state that dispersion binds, as it does a large adsorbed molecule, far too high. The methods' agreement is therefore also counted without it. A value “on a cluster” is a hybrid's on the slab, corrected to the named method on a cluster that is cut from it, and so isn't independent of that hybrid's. A relay comes back unchanged, so it can't change this energy. Any differences here only show which forms of the surface and the product each case's search found."], "members": [{"member": "HF", "note": "Its own record lists a doubt. It's to the lowest product found, which is at another bond or site than the path. The path's own is +0.01 eV in r²SCAN+rVV10. ", "r²SCAN+rVV10": -0.34, "HSE06-D3(BJ)": -0.14, "rev-vdW-DF2": -0.18, "RPBE": 0.08}, {"member": "H₂O", "note": "Its own record lists a doubt. It's to the lowest product found, which is at another bond or site than the path. The path's own is +0.01 eV in r²SCAN+rVV10.", "r²SCAN+rVV10": -0.34, "HSE06-D3(BJ)": -0.14, "rev-vdW-DF2": -0.19, "RPBE": 0.08}, {"member": "NH₃", "note": "Its own record lists a doubt. It's to the lowest product found, which is at another bond or site than the path. The path's own is +0.01 eV in r²SCAN+rVV10. ", "r²SCAN+rVV10": -0.34, "HSE06-D3(BJ)": -0.14, "rev-vdW-DF2": -0.18, "RPBE": 0.08}, {"member": "none", "note": "Its own record lists a doubt. It's to the lowest product found, which is at another bond or site than the path. The path's own is +0.01 eV in r²SCAN+rVV10. ", "r²SCAN+rVV10": -0.34, "HSE06-D3(BJ)": -0.14, "rev-vdW-DF2": -0.18, "RPBE": 0.08}], "agreement": {"margin": 0.03, "all methods but RPBE": {"on_each_member's_sign": {"agree": 4, "disagree": 0}, "on_each_pair's_order": {"agree": 0, "disagree": 0, "too_close_to_tell": 6}}, "all methods": {"on_each_member's_sign": {"agree": 0, "disagree": 4}, "on_each_pair's_order": {"agree": 0, "disagree": 0, "too_close_to_tell": 6}}, "HSE06-D3(BJ) against r²SCAN+rVV10": {"on_each_member's_sign": {"agree": 4, "disagree": 0}, "on_each_pair's_order": {"agree": 0, "disagree": 0, "too_close_to_tell": 6}, "mean_difference": 0.2, "mean_absolute_difference_as_percent_of_the_mean_size": 58.8, "mean_absolute_difference_in_changes_between_members_as_percent_of_their_mean_size": null}, "rev-vdW-DF2 against r²SCAN+rVV10": {"on_each_member's_sign": {"agree": 4, "disagree": 0}, "on_each_pair's_order": {"agree": 0, "disagree": 0, "too_close_to_tell": 6}, "mean_difference": 0.158, "mean_absolute_difference_as_percent_of_the_mean_size": 46.3, "mean_absolute_difference_in_changes_between_members_as_percent_of_their_mean_size": null}, "RPBE against r²SCAN+rVV10": {"on_each_member's_sign": {"agree": 0, "disagree": 4}, "on_each_pair's_order": {"agree": 0, "disagree": 0, "too_close_to_tell": 6}, "mean_difference": 0.42, "mean_absolute_difference_as_percent_of_the_mean_size": 123.5, "mean_absolute_difference_in_changes_between_members_as_percent_of_their_mean_size": null}}}]}